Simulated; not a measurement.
{"formula": "SnTaV3O12", "space_group": "R3c", "property": "relaxed structure and formation energy", "method": {"name": "r²SCAN", "program": "dft", "known_error": "On oxides and halides in our tests, it missed measured formation enthalpies by 0.07 eV per atom and volumes by 1% on average. Its competing phases and elements may have used any of our builds. Put on one zero, their energies agreed within 0.13 meV per atom in nine of ten, but about one magnetic run in fifty ended in another state."}, "notes": ["A learned potential took the relaxation's first steps, and DFT finished it. No distortion of lower symmetry was looked for, except any that an order of spins or orbitals brings, so the crystal may be unstable against one.", "The values with spin–orbit coupling rest on a further run, with no atom moved. All the others leave it out.", "The hull is built from a list of measured and predicted phases of these elements, in the same method. Most of those were relaxed by a learned potential and then loosely by DFT, which in a few left the potential's cell as it was.", "In our tests the cohesive energies of 22 transition metals missed by 0.4 eV per atom on average, and a compound carries its elements' errors in proportion.", "A label such as O1 counts that element's sites, in the structure's order.", "Our list of phases has no other structure of this formula, so none was compared.", "In our tests on thirteen oxides of pentavalent V, the gap in r²SCAN was from 13% narrower than the measured one to 30% wider, and more often wider."], "structure": {"cell": {"a": 9.192, "c": 23.598}, "sites": [["Sn", "6a", 0, 0, 0.0003], ["Ta", "6a", 0, 0, 0.2175], ["V", "18b", 0.0515, 0.3867, 0.2743], ["O", "18b", 0.032, 0.1904, 0.2616], ["O", "18b", 0.0389, 0.1976, 0.5501], ["O", "18b", 0.171, 0.473, 0.6177], ["O", "18b", 0.1777, 0.4791, 0.3315]], "relaxed_in": "r²SCAN", "before_relaxation": {"source": "a guess, made by putting other elements into another crystal's structure, and relaxing or resizing it with learned potentials", "space_group": "R3c", "cell": {"a": 9.267, "c": 23.409}, "sites": [["Sn", "6a", 0, 0, 0], ["Ta", "6a", 0, 0, 0.217], ["V", "18b", 0.0508, 0.3841, 0.2743], ["O", "18b", 0.0316, 0.1888, 0.2621], ["O", "18b", 0.0352, 0.1961, 0.5496], ["O", "18b", 0.1699, 0.4732, 0.6176], ["O", "18b", 0.1787, 0.478, 0.3318]]}}, "values": {"formation_energy_eV_per_atom": -2.517, "energy_above_hull_meV_per_atom": 0, "cohesive_energy_eV_per_atom": 6.01, "band_gap_eV": 3.0, "gap_is_direct": false, "least_direct_gap_eV": 3.05, "density_g_per_cm3": 3.72, "volume_Å3_per_atom": 16.93, "magnetic_order": "none", "formation_energy_with_spin_orbit_eV_per_atom": -2.514, "band_gap_with_spin_orbit_eV": 3.0, "least_direct_gap_with_spin_orbit_eV": 3.05, "dimensions_of_bonding": 3, "is_polar": true, "nearest_neighbours_Å": {"V–O": 1.68, "Ta–O": 1.93, "Sn–O": 2.02}, "neighbours": {"Sn": "6 O (3 at 2.02 and 3 at 2.04 Å) [SnO₆ octahedron]", "Ta": "6 O (3 at 1.93 and 3 at 2.02 Å) [TaO₆ octahedron, angles 86 to 94°]", "V": "4 O (2 at 1.68, 1 at 1.70 and 1 at 1.75 Å) [VO₄ tetrahedron]", "O1 and O4": "1 V at 1.70 to 1.75 Å and 1 Ta at 1.93 to 2.02 Å (V–O–Ta 157 to 158°)", "O2 and O3": "1 V at 1.68 Å and 1 Sn at 2.02 to 2.04 Å (V–O–Sn 153°)"}, "shortest_distances_of_other_pairs_Å": {"Ta–V": 3.6, "Sn–V": 3.6}, "lowest_mixture_of_other_formulas": [{"formula": "SnV2O7", "space_group": "Pa-3", "share_of_atoms": 0.588, "formation_energy_eV_per_atom": -2.296, "structure_is_from": "the Materials Project"}, {"formula": "TaVO5", "space_group": "Pnma", "share_of_atoms": 0.412, "formation_energy_eV_per_atom": -2.834, "structure_is_from": "the Materials Project"}], "energy_above_that_mixture_meV_per_atom": 0}, "notes_on_the_results": {"notes": ["Through its 6 O, Sn shares corners with 6 V. Through its 6 O, Ta shares corners with 6 V. Through its 4 O, V shares corners with 2 Sn and 2 Ta.", "The formation energy is relative to grey Sn, bcc Ta, bcc V and O₂ molecules.", "The relaxed crystal is itself among the listed phases, one built by analogy with a form of SnTaP₃O₁₂.", "No moments survive from a start with parallel spins.", "The band gap is indirect, from Γ to the zone-boundary point k = (0, 0.5, 1). The least direct gap lies at the zone-boundary point k = (0, 0.5, 1). Here k is in the reciprocal axes of the conventional cell."]}, "run_times": {"relaxation_and_ground_state": ["The learned potential PET-OMat, first guess at the structure, which DFT may not use (34 atoms): 11 s on 4 vCPUs (AMD EPYC).", "r²SCAN single point, 2 runs (34 atoms, 16 k-points): 14 s and 33 s (spin-polarised) on 4 vCPUs (AMD EPYC).", "r²SCAN single point (34 atoms, 4×4×4 k-mesh): 8 s on 16 vCPUs (AMD EPYC).", "r²SCAN relaxation (34 atoms, 16 k-points, 8 steps): 17 s on 16 vCPUs (AMD EPYC).", "r²SCAN single point with band energies, 3 runs (34 atoms, 16 k-points): from 18 s (bands at 21 k-points) to 19 s (bands at 19 k-points) on 16 vCPUs (AMD EPYC), summing to 56 s.", "r²SCAN+SOC single point with band energies (34 atoms, 16 k-points, bands at 9 k-points): 30 s on 16 vCPUs (AMD EPYC).", "Together these used 33 vCPU-minutes."]}}